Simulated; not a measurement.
{"material": "amorphous Mg₂Ta₂O₇ on GaN", "family": "amorphous insulators on GaN and silicon carbide", "design": {"channel": "GaN", "host": "Mg", "guest": "Ta", "share": 0.5, "nitrogen": 0}, "what": "one periodic stack of amorphous Mg₂Ta₂O₇ and GaN(0001), with two interfaces", "formula": "Ga120Mg20Ta20H18N120O79", "method": "Quenched from the melt with the learned potential PET-MAD, and partly relaxed in r²SCAN with the channel's inner planes held. The barriers use this stack's line-up, HSE06 edges for the channel, and dielectric-dependent PBE0 edges for the vibrating glass. The channel is two mirrored halves, whose backs are capped with hydrogen and face each other across a gap.", "check_against_measurements": {"summary": "Barriers for holes were compared with 18 photoemission values from three groups, mostly of simple oxides on GaN. A change of insulator within one group's values was 0.63 eV off, against 1.03 eV for predicting no change, but among the metal oxides alone it was hardly better than predicting no change. Barriers for electrons failed the same check (1.6 eV off, no better than no change), and oxynitrides, the interface's own dipole and the other properties are unchecked.", "properties": {"barrier for holes": {"bar": "missed, with an error in a change of 0.63 eV, where 0.5 was allowed and predicting no change gives 1.03", "least_change_taken_as_resolved": "0.65 eV"}}, "failed": {"barrier for electrons": "an error in a change of 1.63 eV, against a bar of 0.50 and 1.60 for predicting no change"}}, "known_limit": "Against 12 measured cases on GaN and SiC, ten of this method's conduction edges were within about 0.8 eV, as often high as low. MgO's was about 3 eV too low, and that of an oxide of Al and Ti 1.5 eV too high. So a change in the barrier for electrons between insulators was no better than predicting none.", "caveats": ["By our own rule, a cell is partly crystallised if its cations' strongest Bragg peak is over half a perfect crystal's. Glassy ones have 0.15 to 0.4 of it, and some lie between.", "The hybrid's gaps of these glasses can miss those of real films by about 2 eV either way. Silica's is 9.9 eV against a measured 8.9 (Afanas'ev and Stesmans, 2000), and MgO's barriers on GaN are 2.3 eV for holes and 0.1 for electrons, against a measured 1.2 and 2.8 (Supardan and colleagues, 2019)."], "against_photoemission": "This very pair wasn't compared. In the check's MgO on GaN, the insulator's conduction edge over the channel's valence edge is 2.91 eV below one group's measured value, and the barrier for holes is 1.12 eV above one group's measured value. In the check's Ta₂O₅ on GaN, the insulator's conduction edge over the channel's valence edge is 0.78 eV above one group's measured value, and the barrier for holes is 0.44 eV above one group's measured value. This design may miss by another amount.", "quench_ps": 13.8, "partly_crystallised": false, "strongest_bragg_peak_of_the_cations": 0.273, "barriers_ev": {"electrons": 2.209, "holes": 0.928}, "r2scan_gap_at_one_k_point_ev": 1.687, "largest_force_left_ev_angstrom": 0.114, "structure_from_learned_potential": {"lattice_angstrom": [[9.567, 5.524, 0.0], [-9.567, 5.524, 0.0], [0.0, 0.0, 46.103]], "sites_fractional": [["Ga", 0.0042, 0.5084, 0.6122], ["Ga", 0.1684, 0.8392, 0.6093], ["Ga", 0.9997, 0.0015, 0.6102], ["Ga", 0.1651, 0.3341, 0.6059], ["Ga", 0.3319, 0.6651, 0.6063], ["Ga", 0.3321, 0.169, 0.607], ["Ga", 0.5016, 0.5022, 0.6067], ["Ga", 0.6654, 0.8361, 0.6092], ["Ga", 0.4986, 0.9991, 0.6067], ["Ga", 0.6653, 0.3331, 0.6089], ["Ga", 0.831, 0.6649, 0.6103], ["Ga", 0.8335, 0.1687, 0.6092], ["N", 0.1678, 0.6725, 0.5948], ["N", 0.333, 0.0033, 0.5941], ["N", 0.1638, 0.166, 0.5941], ["N", 0.3339, 0.5001, 0.5933], ["N", 0.4992, 0.833, 0.5936], ["N", 0.4999, 0.3341, 0.5938], ["N", 0.6681, 0.6701, 0.5951], ["N", 0.8343, 0.0018, 0.5955], ["N", 0.6665, 0.1673, 0.5948], ["N", 0.8345, 0.5001, 0.596], ["N", 0.9971, 0.8326, 0.596], ["N", 0.9991, 0.3386, 0.5955], ["Ga", 0.166, 0.6673, 0.5526], ["Ga", 0.3329, 0.9999, 0.552], ["Ga", 0.1658, 0.1659, 0.5519], ["Ga", 0.3338, 0.5002, 0.5514], ["Ga", 0.5003, 0.8332, 0.5518], ["Ga", 0.5003, 0.3331, 0.5518], ["Ga", 0.6676, 0.6676, 0.5525], ["Ga", 0.8338, 0.0003, 0.5529], ["Ga", 0.6671, 0.1672, 0.5524], ["Ga", 0.8341, 0.5002, 0.5532], ["Ga", 0.9993, 0.833, 0.5531], ["Ga", 0.9992, 0.3346, 0.5528], ["N", 0.0, 0.5, 0.5384], ["N", 0.1667, 0.8333, 0.5384], ["N", 0.0, 0.0, 0.5384], ["N", 0.1667, 0.3333, 0.5384], ["N", 0.3333, 0.6667, 0.5384], ["N", 0.3333, 0.1667, 0.5384], ["N", 0.5, 0.5, 0.5384], ["N", 0.6667, 0.8333, 0.5384], ["N", 0.5, 0.0, 0.5384], ["N", 0.6667, 0.3333, 0.5384], ["N", 0.8333, 0.6667, 0.5384], ["N", 0.8333, 0.1667, 0.5384], ["Ga", 0.0, 0.5, 0.4959], ["Ga", 0.1667, 0.8333, 0.4959], ["Ga", 0.0, 0.0, 0.4959], ["Ga", 0.1667, 0.3333, 0.4959], ["Ga", 0.3333, 0.6667, 0.4959], ["Ga", 0.3333, 0.1667, 0.4959], ["Ga", 0.5, 0.5, 0.4959], ["Ga", 0.6667, 0.8333, 0.4959], ["Ga", 0.5, 0.0, 0.4959], ["Ga", 0.6667, 0.3333, 0.4959], ["Ga", 0.8333, 0.6667, 0.4959], ["Ga", 0.8333, 0.1667, 0.4959], ["N", 0.1667, 0.6667, 0.482], ["N", 0.3333, 1.0, 0.482], ["N", 0.1667, 0.1667, 0.482], ["N", 0.3333, 0.5, 0.482], ["N", 0.5, 0.8333, 0.482], ["N", 0.5, 0.3333, 0.482], ["N", 0.6667, 0.6667, 0.482], ["N", 0.8333, 1.0, 0.482], ["N", 0.6667, 0.1667, 0.482], ["N", 0.8333, 0.5, 0.482], ["N", 0.0, 0.8333, 0.482], ["N", 1.0, 0.3333, 0.482], ["Ga", 0.1667, 0.6667, 0.4396], ["Ga", 0.3333, 1.0, 0.4396], ["Ga", 0.1667, 0.1667, 0.4396], ["Ga", 0.3333, 0.5, 0.4396], ["Ga", 0.5, 0.8333, 0.4396], ["Ga", 0.5, 0.3333, 0.4396], ["Ga", 0.6667, 0.6667, 0.4396], ["Ga", 0.8333, 1.0, 0.4396], ["Ga", 0.6667, 0.1667, 0.4396], ["Ga", 0.8333, 0.5, 0.4396], ["Ga", 0.0, 0.8333, 0.4396], ["Ga", 1.0, 0.3333, 0.4396], ["N", 0.0, 0.5, 0.4257], ["N", 0.1667, 0.8333, 0.4257], ["N", 0.0, 0.0, 0.4257], ["N", 0.1667, 0.3333, 0.4257], ["N", 0.3333, 0.6667, 0.4257], ["N", 0.3333, 0.1667, 0.4257], ["N", 0.5, 0.5, 0.4257], ["N", 0.6667, 0.8333, 0.4257], ["N", 0.5, 0.0, 0.4257], ["N", 0.6667, 0.3333, 0.4257], ["N", 0.8333, 0.6667, 0.4257], ["N", 0.8333, 0.1667, 0.4257], ["Ga", 0.0, 0.5, 0.3833], ["Ga", 0.1667, 0.8333, 0.3833], ["Ga", 0.0, 0.0, 0.3833], ["Ga", 0.1667, 0.3333, 0.3833], ["Ga", 0.3333, 0.6667, 0.3833], ["Ga", 0.3333, 0.1667, 0.3833], ["Ga", 0.5, 0.5, 0.3833], ["Ga", 0.6667, 0.8333, 0.3833], ["Ga", 0.5, 0.0, 0.3833], ["Ga", 0.6667, 0.3333, 0.3833], ["Ga", 0.8333, 0.6667, 0.3833], ["Ga", 0.8333, 0.1667, 0.3833], ["N", 0.1667, 0.6667, 0.3694], ["N", 0.3333, 1.0, 0.3694], ["N", 0.1667, 0.1667, 0.3694], ["N", 0.3333, 0.5, 0.3694], ["N", 0.5, 0.8333, 0.3694], ["N", 0.5, 0.3333, 0.3694], ["N", 0.6667, 0.6667, 0.3694], ["N", 0.8333, 1.0, 0.3694], ["N", 0.6667, 0.1667, 0.3694], ["N", 0.8333, 0.5, 0.3694], ["N", 0.0, 0.8333, 0.3694], ["N", 1.0, 0.3333, 0.3694], ["H", 0.3333, 1.0, 0.3472], ["H", 0.1667, 0.1667, 0.3472], ["H", 0.3333, 0.5, 0.3472], ["H", 0.5, 0.8333, 0.3472], ["H", 0.6667, 0.6667, 0.3472], ["H", 0.6667, 0.1667, 0.3472], ["H", 0.8333, 0.5, 0.3472], ["H", 0.0, 0.8333, 0.3472], ["H", 1.0, 0.3333, 0.3472], ["Ga", 0.0033, 0.5077, 0.998], ["Ga", 0.1689, 0.8351, 0.9986], ["Ga", 0.9957, 0.9941, 0.0025], ["Ga", 0.1626, 0.3375, 0.9997], ["Ga", 0.3317, 0.6673, 0.001], ["Ga", 0.3336, 0.1652, 0.0002], ["Ga", 0.4901, 0.4917, 0.9991], ["Ga", 0.6602, 0.831, 0.0023], ["Ga", 0.4994, 0.0003, 0.0], ["Ga", 0.6665, 0.3298, 0.9997], ["Ga", 0.8332, 0.6678, 0.0072], ["Ga", 0.8327, 0.1662, 0.003], ["N", 0.1665, 0.669, 0.0142], ["N", 0.3338, 0.0009, 0.0142], ["N", 0.1634, 0.1667, 0.0127], ["N", 0.3299, 0.4998, 0.0145], ["N", 0.4976, 0.8343, 0.0151], ["N", 0.5013, 0.3319, 0.0138], ["N", 0.661, 0.6619, 0.0127], ["N", 0.8293, 0.9975, 0.0156], ["N", 0.6657, 0.1645, 0.0148], ["N", 0.8323, 0.4996, 0.0134], ["N", 0.0014, 0.8314, 0.0155], ["N", 0.9973, 0.3372, 0.0137], ["Ga", 0.1666, 0.6671, 0.056], ["Ga", 0.3336, 0.0, 0.0562], ["Ga", 0.167, 0.1676, 0.056], ["Ga", 0.3328, 0.5002, 0.0564], ["Ga", 0.4989, 0.8338, 0.0569], ["Ga", 0.5004, 0.333, 0.0561], ["Ga", 0.6641, 0.6655, 0.0569], ["Ga", 0.8327, 0.9999, 0.0574], ["Ga", 0.6658, 0.1657, 0.0567], ["Ga", 0.8337, 0.4979, 0.0567], ["Ga", 0.0024, 0.8343, 0.0577], ["Ga", 0.0006, 0.3347, 0.0562], ["N", 0.0, 0.5, 0.0702], ["N", 0.1667, 0.8333, 0.0702], ["N", 0.0, 0.0, 0.0702], ["N", 0.1667, 0.3333, 0.0702], ["N", 0.3333, 0.6667, 0.0702], ["N", 0.3333, 0.1667, 0.0702], ["N", 0.5, 0.5, 0.0702], ["N", 0.6667, 0.8333, 0.0702], ["N", 0.5, 0.0, 0.0702], ["N", 0.6667, 0.3333, 0.0702], ["N", 0.8333, 0.6667, 0.0702], ["N", 0.8333, 0.1667, 0.0702], ["Ga", 0.0, 0.5, 0.1127], ["Ga", 0.1667, 0.8333, 0.1127], ["Ga", 0.0, 0.0, 0.1127], ["Ga", 0.1667, 0.3333, 0.1127], ["Ga", 0.3333, 0.6667, 0.1127], ["Ga", 0.3333, 0.1667, 0.1127], ["Ga", 0.5, 0.5, 0.1127], ["Ga", 0.6667, 0.8333, 0.1127], ["Ga", 0.5, 0.0, 0.1127], ["Ga", 0.6667, 0.3333, 0.1127], ["Ga", 0.8333, 0.6667, 0.1127], ["Ga", 0.8333, 0.1667, 0.1127], ["N", 0.1667, 0.6667, 0.1266], ["N", 0.3333, 1.0, 0.1266], ["N", 0.1667, 0.1667, 0.1266], ["N", 0.3333, 0.5, 0.1266], ["N", 0.5, 0.8333, 0.1266], ["N", 0.5, 0.3333, 0.1266], ["N", 0.6667, 0.6667, 0.1266], ["N", 0.8333, 1.0, 0.1266], ["N", 0.6667, 0.1667, 0.1266], ["N", 0.8333, 0.5, 0.1266], ["N", 0.0, 0.8333, 0.1266], ["N", 1.0, 0.3333, 0.1266], ["Ga", 0.1667, 0.6667, 0.169], ["Ga", 0.3333, 1.0, 0.169], ["Ga", 0.1667, 0.1667, 0.169], ["Ga", 0.3333, 0.5, 0.169], ["Ga", 0.5, 0.8333, 0.169], ["Ga", 0.5, 0.3333, 0.169], ["Ga", 0.6667, 0.6667, 0.169], ["Ga", 0.8333, 1.0, 0.169], ["Ga", 0.6667, 0.1667, 0.169], ["Ga", 0.8333, 0.5, 0.169], ["Ga", 0.0, 0.8333, 0.169], ["Ga", 1.0, 0.3333, 0.169], ["N", 0.0, 0.5, 0.1829], ["N", 0.1667, 0.8333, 0.1829], ["N", 0.0, 0.0, 0.1829], ["N", 0.1667, 0.3333, 0.1829], ["N", 0.3333, 0.6667, 0.1829], ["N", 0.3333, 0.1667, 0.1829], ["N", 0.5, 0.5, 0.1829], ["N", 0.6667, 0.8333, 0.1829], ["N", 0.5, 0.0, 0.1829], ["N", 0.6667, 0.3333, 0.1829], ["N", 0.8333, 0.6667, 0.1829], ["N", 0.8333, 0.1667, 0.1829], ["Ga", 0.0, 0.5, 0.2253], ["Ga", 0.1667, 0.8333, 0.2253], ["Ga", 0.0, 0.0, 0.2253], ["Ga", 0.1667, 0.3333, 0.2253], ["Ga", 0.3333, 0.6667, 0.2253], ["Ga", 0.3333, 0.1667, 0.2253], ["Ga", 0.5, 0.5, 0.2253], ["Ga", 0.6667, 0.8333, 0.2253], ["Ga", 0.5, 0.0, 0.2253], ["Ga", 0.6667, 0.3333, 0.2253], ["Ga", 0.8333, 0.6667, 0.2253], ["Ga", 0.8333, 0.1667, 0.2253], ["N", 0.1667, 0.6667, 0.2392], ["N", 0.3333, 1.0, 0.2392], ["N", 0.1667, 0.1667, 0.2392], ["N", 0.3333, 0.5, 0.2392], ["N", 0.5, 0.8333, 0.2392], ["N", 0.5, 0.3333, 0.2392], ["N", 0.6667, 0.6667, 0.2392], ["N", 0.8333, 1.0, 0.2392], ["N", 0.6667, 0.1667, 0.2392], ["N", 0.8333, 0.5, 0.2392], ["N", 0.0, 0.8333, 0.2392], ["N", 1.0, 0.3333, 0.2392], ["H", 0.3333, 1.0, 0.2613], ["H", 0.1667, 0.1667, 0.2613], ["H", 0.3333, 0.5, 0.2613], ["H", 0.5, 0.8333, 0.2613], ["H", 0.6667, 0.6667, 0.2613], ["H", 0.6667, 0.1667, 0.2613], ["H", 0.8333, 0.5, 0.2613], ["H", 0.0, 0.8333, 0.2613], ["H", 1.0, 0.3333, 0.2613], ["Mg", 0.2894, 0.8979, 0.8775], ["O", 0.2089, 0.1647, 0.7507], ["Ta", 0.5605, 0.0926, 0.8412], ["Ta", 0.9018, 0.2418, 0.773], ["O", 0.3454, 0.3417, 0.904], ["O", 0.3305, 0.0638, 0.6993], ["Mg", 0.7344, 0.8127, 0.6826], ["Mg", 0.9876, 0.3523, 0.9411], ["Mg", 0.3492, 0.2223, 0.8743], ["O", 0.4731, 0.1945, 0.8491], ["O", 0.3567, 0.6918, 0.9619], ["O", 0.0002, 0.5401, 0.893], ["O", 0.4795, 0.9798, 0.6466], ["O", 0.4634, 0.1551, 0.7515], ["O", 0.0011, 0.3237, 0.6974], ["O", 0.9191, 0.9236, 0.9663], ["Ta", 0.6599, 0.1737, 0.9321], ["O", 0.734, 0.1775, 0.8581], ["O", 0.8064, 0.6373, 0.6503], ["O", 0.2506, 0.0373, 0.8968], ["O", 0.1735, 0.8703, 0.6492], ["O", 0.1907, 0.3492, 0.646], ["O", 0.7948, 0.4562, 0.6993], ["O", 0.4591, 0.919, 0.8601], ["O", 0.2923, 0.0453, 0.8005], ["O", 0.4788, 0.9135, 0.7515], ["Ta", 0.3679, 0.2147, 0.7279], ["O", 0.8281, 0.0374, 0.7677], ["Mg", 0.0957, 0.6906, 0.9328], ["O", 0.0589, 0.3667, 0.7535], ["O", 0.3153, 0.4662, 0.6968], ["Ta", 0.4598, 0.8172, 0.6679], ["O", 0.2002, 0.8494, 0.7581], ["Ta", 0.7027, 0.729, 0.8388], ["O", 0.9479, 0.8505, 0.7559], ["Ta", 0.9646, 0.6526, 0.8673], ["Mg", 0.1268, 0.9885, 0.7748], ["O", 0.3228, 0.1734, 0.6478], ["Mg", 0.9314, 0.4382, 0.7252], ["O", 0.152, 0.3431, 0.959], ["Ta", 0.3673, 0.941, 0.781], ["O", 0.8308, 0.3342, 0.795], ["O", 0.3291, 0.1649, 0.96], ["Mg", 0.2776, 0.7385, 0.7317], ["O", 0.5192, 0.1621, 0.911], ["Mg", 0.411, 0.2422, 0.8105], ["O", 0.0174, 0.2373, 0.8048], ["O", 0.1004, 0.1189, 0.9283], ["O", 0.4344, 0.4437, 0.9619], ["Mg", 0.1433, 0.3036, 0.7232], ["O", 0.8574, 0.9477, 0.9074], ["O", 0.0849, 0.6219, 0.7167], ["Mg", 0.9085, 0.3499, 0.8697], ["Mg", 0.009, 0.7289, 0.7374], ["Mg", 0.1453, 0.4724, 0.6707], ["O", 0.6581, 0.8139, 0.8047], ["Mg", 0.4974, 0.7718, 0.7771], ["O", 0.3395, 0.656, 0.6468], ["Ta", 0.2861, 0.296, 0.9407], ["O", 0.0157, 0.5226, 0.9589], ["O", 0.3148, 0.835, 0.9163], ["O", 0.0106, 0.7817, 0.9075], ["O", 0.2001, 0.1934, 0.6952], ["O", 0.6045, 0.388, 0.8002], ["Mg", 0.33, 0.0097, 0.9373], ["Ta", 0.8208, 0.1589, 0.6886], ["Ta", 0.0575, 0.1436, 0.8337], ["O", 0.7952, 0.2269, 0.7372], ["O", 0.1317, 0.7858, 0.8537], ["Ta", 0.8153, 0.9788, 0.9444], ["O", 0.4455, 0.4163, 0.7401], ["Ta", 0.1511, 0.997, 0.675], ["O", 0.8348, 0.1729, 0.6488], ["O", 0.9725, 0.9789, 0.8066], ["O", 0.9834, 0.2091, 0.8633], ["Ta", 0.4994, 0.6014, 0.7265], ["O", 0.252, 0.236, 0.837], ["O", 0.6539, 0.9917, 0.9193], ["O", 0.1699, 0.8523, 0.9602], ["O", 0.8862, 0.5087, 0.8382], ["O", 0.8481, 0.1531, 0.9617], ["O", 0.6423, 0.8384, 0.6485], ["O", 0.7958, 0.6787, 0.806], ["O", 0.7024, 0.8777, 0.8591], ["Ta", 0.4633, 0.8153, 0.9326], ["O", 0.4684, 0.7069, 0.9045], ["Ta", 0.7935, 0.4952, 0.7979], ["O", 0.6886, 0.3043, 0.9614], ["Mg", 0.0985, 0.7061, 0.6777], ["O", 0.8309, 0.0061, 0.6987], ["O", 0.8113, 0.6879, 0.8659], ["Ta", 0.8135, 0.8656, 0.777], ["O", 0.029, 0.9954, 0.8631], ["O", 0.5043, 0.0094, 0.9595], ["O", 0.5607, 0.0768, 0.8018], ["O", 0.3183, 0.8025, 0.6915], ["O", 0.5232, 0.6077, 0.8468], ["Mg", 0.5933, 0.0971, 0.7347], ["Mg", 0.496, 0.1454, 0.6697], ["O", 0.6439, 0.8391, 0.9614], ["Ta", 0.3361, 0.3474, 0.6679], ["O", 0.8741, 0.551, 0.7615], ["Mg", 0.4929, 0.7577, 0.864], ["O", 0.018, 0.0051, 0.6503], ["O", 0.8364, 0.2649, 0.9117], ["O", 0.043, 0.8483, 0.699], ["O", 0.6464, 0.732, 0.7526], ["O", 0.6524, 0.6141, 0.6991], ["O", 0.3606, 0.7985, 0.8021], ["O", 0.3703, 0.632, 0.7473], ["O", 0.6274, 0.1058, 0.6933], ["O", 0.0415, 0.5452, 0.6507], ["Mg", 0.7951, 0.055, 0.8794], ["O", 0.537, 0.7635, 0.6995], ["Ta", 0.6852, 0.4851, 0.6751], ["Ta", 0.0524, 0.9682, 0.9012], ["O", 0.641, 0.3243, 0.6486], ["O", 0.4873, 0.3305, 0.6918], ["O", 0.4981, 0.4802, 0.6471]]}, "structure_after_r2scan": {"lattice_angstrom": [[9.567, 5.524, 0.0], [-9.567, 5.524, 0.0], [0.0, 0.0, 46.103]], "sites_fractional": [["Ga", 0.008, 0.5074, 0.6122], ["Ga", 0.1708, 0.838, 0.609], ["Ga", 0.0026, 0.0006, 0.61], ["Ga", 0.1685, 0.3338, 0.6061], ["Ga", 0.3363, 0.6669, 0.607], ["Ga", 0.3345, 0.1679, 0.6068], ["Ga", 0.5037, 0.5013, 0.607], ["Ga", 0.6683, 0.8358, 0.6092], ["Ga", 0.5005, 0.9981, 0.6061], ["Ga", 0.6676, 0.3318, 0.6083], ["Ga", 0.8332, 0.6632, 0.6101], ["Ga", 0.8356, 0.168, 0.6097], ["N", 0.1713, 0.6721, 0.5949], ["N", 0.3349, 0.0024, 0.5938], ["N", 0.1663, 0.1656, 0.594], ["N", 0.3368, 0.5011, 0.5936], ["N", 0.5025, 0.8328, 0.5934], ["N", 0.5021, 0.3336, 0.5936], ["N", 0.6702, 0.6691, 0.5951], ["N", 0.8371, 0.0018, 0.5956], ["N", 0.6692, 0.1663, 0.5946], ["N", 0.8375, 0.4991, 0.5958], ["N", 0.9993, 0.8314, 0.5958], ["N", 0.0019, 0.3373, 0.5957], ["Ga", 0.1666, 0.6672, 0.5527], ["Ga", 0.333, 0.9999, 0.5519], ["Ga", 0.1661, 0.1659, 0.552], ["Ga", 0.3341, 0.5004, 0.5517], ["Ga", 0.5005, 0.833, 0.5518], ["Ga", 0.5005, 0.3332, 0.5519], ["Ga", 0.6678, 0.6676, 0.5527], ["Ga", 0.8341, 0.0004, 0.5531], ["Ga", 0.6675, 0.1671, 0.5524], ["Ga", 0.8346, 0.5002, 0.5533], ["Ga", 0.9996, 0.8329, 0.5532], ["Ga", 0.9996, 0.3345, 0.5531], ["N", 0.0, 0.5, 0.5384], ["N", 0.1667, 0.8333, 0.5384], ["N", 0.0, 0.0, 0.5384], ["N", 0.1667, 0.3333, 0.5384], ["N", 0.3333, 0.6667, 0.5384], ["N", 0.3333, 0.1667, 0.5384], ["N", 0.5, 0.5, 0.5384], ["N", 0.6667, 0.8333, 0.5384], ["N", 0.5, 0.0, 0.5384], ["N", 0.6667, 0.3333, 0.5384], ["N", 0.8333, 0.6667, 0.5384], ["N", 0.8333, 0.1667, 0.5384], ["Ga", 0.0, 0.5, 0.4959], ["Ga", 0.1667, 0.8333, 0.4959], ["Ga", 0.0, 0.0, 0.4959], ["Ga", 0.1667, 0.3333, 0.4959], ["Ga", 0.3333, 0.6667, 0.4959], ["Ga", 0.3333, 0.1667, 0.4959], ["Ga", 0.5, 0.5, 0.4959], ["Ga", 0.6667, 0.8333, 0.4959], ["Ga", 0.5, 0.0, 0.4959], ["Ga", 0.6667, 0.3333, 0.4959], ["Ga", 0.8333, 0.6667, 0.4959], ["Ga", 0.8333, 0.1667, 0.4959], ["N", 0.1667, 0.6667, 0.482], ["N", 0.3333, 1.0, 0.482], ["N", 0.1667, 0.1667, 0.482], ["N", 0.3333, 0.5, 0.482], ["N", 0.5, 0.8333, 0.482], ["N", 0.5, 0.3333, 0.482], ["N", 0.6667, 0.6667, 0.482], ["N", 0.8333, 1.0, 0.482], ["N", 0.6667, 0.1667, 0.482], ["N", 0.8333, 0.5, 0.482], ["N", 0.0, 0.8333, 0.482], ["N", 1.0, 0.3333, 0.482], ["Ga", 0.1667, 0.6667, 0.4396], ["Ga", 0.3333, 1.0, 0.4396], ["Ga", 0.1667, 0.1667, 0.4396], ["Ga", 0.3333, 0.5, 0.4396], ["Ga", 0.5, 0.8333, 0.4396], ["Ga", 0.5, 0.3333, 0.4396], ["Ga", 0.6667, 0.6667, 0.4396], ["Ga", 0.8333, 1.0, 0.4396], ["Ga", 0.6667, 0.1667, 0.4396], ["Ga", 0.8333, 0.5, 0.4396], ["Ga", 0.0, 0.8333, 0.4396], ["Ga", 1.0, 0.3333, 0.4396], ["N", 0.0, 0.5, 0.4257], ["N", 0.1667, 0.8333, 0.4257], ["N", 0.0, 0.0, 0.4257], ["N", 0.1667, 0.3333, 0.4257], ["N", 0.3333, 0.6667, 0.4257], ["N", 0.3333, 0.1667, 0.4257], ["N", 0.5, 0.5, 0.4257], ["N", 0.6667, 0.8333, 0.4257], ["N", 0.5, 0.0, 0.4257], ["N", 0.6667, 0.3333, 0.4257], ["N", 0.8333, 0.6667, 0.4257], ["N", 0.8333, 0.1667, 0.4257], ["Ga", 0.0, 0.5, 0.3833], ["Ga", 0.1667, 0.8333, 0.3833], ["Ga", 0.0, 0.0, 0.3833], ["Ga", 0.1667, 0.3333, 0.3833], ["Ga", 0.3333, 0.6667, 0.3833], ["Ga", 0.3333, 0.1667, 0.3833], ["Ga", 0.5, 0.5, 0.3833], ["Ga", 0.6667, 0.8333, 0.3833], ["Ga", 0.5, 0.0, 0.3833], ["Ga", 0.6667, 0.3333, 0.3833], ["Ga", 0.8333, 0.6667, 0.3833], ["Ga", 0.8333, 0.1667, 0.3833], ["N", 0.1667, 0.6667, 0.3694], ["N", 0.3333, 1.0, 0.3694], ["N", 0.1667, 0.1667, 0.3694], ["N", 0.3333, 0.5, 0.3694], ["N", 0.5, 0.8333, 0.3694], ["N", 0.5, 0.3333, 0.3694], ["N", 0.6667, 0.6667, 0.3694], ["N", 0.8333, 1.0, 0.3694], ["N", 0.6667, 0.1667, 0.3694], ["N", 0.8333, 0.5, 0.3694], ["N", 0.0, 0.8333, 0.3694], ["N", 1.0, 0.3333, 0.3694], ["H", 0.3333, 1.0, 0.3472], ["H", 0.1667, 0.1667, 0.3472], ["H", 0.3333, 0.5, 0.3472], ["H", 0.5, 0.8333, 0.3472], ["H", 0.6667, 0.6667, 0.3472], ["H", 0.6667, 0.1667, 0.3472], ["H", 0.8333, 0.5, 0.3472], ["H", 0.0, 0.8333, 0.3472], ["H", 1.0, 0.3333, 0.3472], ["Ga", 0.0034, 0.507, 0.9977], ["Ga", 0.169, 0.835, 0.9983], ["Ga", 0.9953, 0.9934, 0.0018], ["Ga", 0.1631, 0.3367, 0.9987], ["Ga", 0.3313, 0.6663, 0.0004], ["Ga", 0.3344, 0.1647, 0.9997], ["Ga", 0.4895, 0.4904, 0.9987], ["Ga", 0.6593, 0.8293, 0.0018], ["Ga", 0.4995, 0.9998, 0.9996], ["Ga", 0.6668, 0.3291, 0.999], ["Ga", 0.8331, 0.6678, 0.0064], ["Ga", 0.8327, 0.1654, 0.0024], ["N", 0.1667, 0.6687, 0.014], ["N", 0.3344, 0.0008, 0.014], ["N", 0.1637, 0.166, 0.0123], ["N", 0.3294, 0.4988, 0.0142], ["N", 0.4973, 0.8336, 0.0147], ["N", 0.5018, 0.3312, 0.0136], ["N", 0.6605, 0.6609, 0.0127], ["N", 0.8288, 0.9963, 0.0153], ["N", 0.666, 0.164, 0.0145], ["N", 0.8323, 0.4993, 0.0131], ["N", 0.0014, 0.8314, 0.0153], ["N", 0.998, 0.3361, 0.0133], ["Ga", 0.1668, 0.6672, 0.0558], ["Ga", 0.3336, 0.0, 0.056], ["Ga", 0.167, 0.1676, 0.0556], ["Ga", 0.3324, 0.5, 0.0561], ["Ga", 0.4988, 0.8338, 0.0566], ["Ga", 0.5004, 0.3328, 0.0558], ["Ga", 0.6641, 0.6654, 0.0567], ["Ga", 0.8326, 0.9999, 0.0571], ["Ga", 0.6658, 0.1657, 0.0565], ["Ga", 0.8336, 0.4979, 0.0563], ["Ga", 0.0023, 0.8342, 0.0574], ["Ga", 0.0007, 0.3346, 0.0559], ["N", 0.0, 0.5, 0.0702], ["N", 0.1667, 0.8333, 0.0702], ["N", 0.0, 0.0, 0.0702], ["N", 0.1667, 0.3333, 0.0702], ["N", 0.3333, 0.6667, 0.0702], ["N", 0.3333, 0.1667, 0.0702], ["N", 0.5, 0.5, 0.0702], ["N", 0.6667, 0.8333, 0.0702], ["N", 0.5, 0.0, 0.0702], ["N", 0.6667, 0.3333, 0.0702], ["N", 0.8333, 0.6667, 0.0702], ["N", 0.8333, 0.1667, 0.0702], ["Ga", 0.0, 0.5, 0.1127], ["Ga", 0.1667, 0.8333, 0.1127], ["Ga", 0.0, 0.0, 0.1127], ["Ga", 0.1667, 0.3333, 0.1127], ["Ga", 0.3333, 0.6667, 0.1127], ["Ga", 0.3333, 0.1667, 0.1127], ["Ga", 0.5, 0.5, 0.1127], ["Ga", 0.6667, 0.8333, 0.1127], ["Ga", 0.5, 0.0, 0.1127], ["Ga", 0.6667, 0.3333, 0.1127], ["Ga", 0.8333, 0.6667, 0.1127], ["Ga", 0.8333, 0.1667, 0.1127], ["N", 0.1667, 0.6667, 0.1266], ["N", 0.3333, 1.0, 0.1266], ["N", 0.1667, 0.1667, 0.1266], ["N", 0.3333, 0.5, 0.1266], ["N", 0.5, 0.8333, 0.1266], ["N", 0.5, 0.3333, 0.1266], ["N", 0.6667, 0.6667, 0.1266], ["N", 0.8333, 1.0, 0.1266], ["N", 0.6667, 0.1667, 0.1266], ["N", 0.8333, 0.5, 0.1266], ["N", 0.0, 0.8333, 0.1266], ["N", 1.0, 0.3333, 0.1266], ["Ga", 0.1667, 0.6667, 0.169], ["Ga", 0.3333, 1.0, 0.169], ["Ga", 0.1667, 0.1667, 0.169], ["Ga", 0.3333, 0.5, 0.169], ["Ga", 0.5, 0.8333, 0.169], ["Ga", 0.5, 0.3333, 0.169], ["Ga", 0.6667, 0.6667, 0.169], ["Ga", 0.8333, 1.0, 0.169], ["Ga", 0.6667, 0.1667, 0.169], ["Ga", 0.8333, 0.5, 0.169], ["Ga", 0.0, 0.8333, 0.169], ["Ga", 1.0, 0.3333, 0.169], ["N", 0.0, 0.5, 0.1829], ["N", 0.1667, 0.8333, 0.1829], ["N", 0.0, 0.0, 0.1829], ["N", 0.1667, 0.3333, 0.1829], ["N", 0.3333, 0.6667, 0.1829], ["N", 0.3333, 0.1667, 0.1829], ["N", 0.5, 0.5, 0.1829], ["N", 0.6667, 0.8333, 0.1829], ["N", 0.5, 0.0, 0.1829], ["N", 0.6667, 0.3333, 0.1829], ["N", 0.8333, 0.6667, 0.1829], ["N", 0.8333, 0.1667, 0.1829], ["Ga", 0.0, 0.5, 0.2253], ["Ga", 0.1667, 0.8333, 0.2253], ["Ga", 0.0, 0.0, 0.2253], ["Ga", 0.1667, 0.3333, 0.2253], ["Ga", 0.3333, 0.6667, 0.2253], ["Ga", 0.3333, 0.1667, 0.2253], ["Ga", 0.5, 0.5, 0.2253], ["Ga", 0.6667, 0.8333, 0.2253], ["Ga", 0.5, 0.0, 0.2253], ["Ga", 0.6667, 0.3333, 0.2253], ["Ga", 0.8333, 0.6667, 0.2253], ["Ga", 0.8333, 0.1667, 0.2253], ["N", 0.1667, 0.6667, 0.2392], ["N", 0.3333, 1.0, 0.2392], ["N", 0.1667, 0.1667, 0.2392], ["N", 0.3333, 0.5, 0.2392], ["N", 0.5, 0.8333, 0.2392], ["N", 0.5, 0.3333, 0.2392], ["N", 0.6667, 0.6667, 0.2392], ["N", 0.8333, 1.0, 0.2392], ["N", 0.6667, 0.1667, 0.2392], ["N", 0.8333, 0.5, 0.2392], ["N", 0.0, 0.8333, 0.2392], ["N", 1.0, 0.3333, 0.2392], ["H", 0.3333, 1.0, 0.2613], ["H", 0.1667, 0.1667, 0.2613], ["H", 0.3333, 0.5, 0.2613], ["H", 0.5, 0.8333, 0.2613], ["H", 0.6667, 0.6667, 0.2613], ["H", 0.6667, 0.1667, 0.2613], ["H", 0.8333, 0.5, 0.2613], ["H", 0.0, 0.8333, 0.2613], ["H", 1.0, 0.3333, 0.2613], ["Mg", 0.2833, 0.8836, 0.8765], ["O", 0.2182, 0.1525, 0.751], ["Ta", 0.5637, 0.0878, 0.8417], ["Ta", 0.9047, 0.2283, 0.7725], ["O", 0.3514, 0.3378, 0.9038], ["O", 0.3355, 0.0568, 0.6987], ["Mg", 0.7378, 0.8027, 0.6822], ["Mg", 0.9893, 0.3524, 0.94], ["Mg", 0.359, 0.2181, 0.8743], ["O", 0.4855, 0.1997, 0.848], ["O", 0.3521, 0.6845, 0.9613], ["O", 0.0044, 0.5272, 0.8926], ["O", 0.4814, 0.9771, 0.6456], ["O", 0.475, 0.1454, 0.7504], ["O", 0.0103, 0.3159, 0.6971], ["O", 0.9197, 0.9224, 0.9656], ["Ta", 0.6602, 0.1701, 0.9319], ["O", 0.7386, 0.1657, 0.8576], ["O", 0.808, 0.63, 0.6498], ["O", 0.2522, 0.0287, 0.8952], ["O", 0.1793, 0.8677, 0.6489], ["O", 0.2009, 0.3485, 0.6459], ["O", 0.8036, 0.4462, 0.6982], ["O", 0.4568, 0.9129, 0.8598], ["O", 0.3035, 0.0377, 0.8004], ["O", 0.4845, 0.9009, 0.7525], ["Ta", 0.3765, 0.205, 0.7281], ["O", 0.834, 0.0248, 0.7672], ["Mg", 0.1005, 0.6888, 0.9331], ["O", 0.0612, 0.3542, 0.7533], ["O", 0.323, 0.462, 0.6969], ["Ta", 0.4726, 0.824, 0.6691], ["O", 0.2078, 0.838, 0.7585], ["Ta", 0.7013, 0.7141, 0.8391], ["O", 0.9555, 0.8398, 0.7562], ["Ta", 0.9628, 0.6363, 0.8672], ["Mg", 0.1349, 0.9782, 0.7755], ["O", 0.3257, 0.1686, 0.6474], ["Mg", 0.9389, 0.4295, 0.7248], ["O", 0.1508, 0.3382, 0.958], ["Ta", 0.3737, 0.9268, 0.782], ["O", 0.8301, 0.3213, 0.793], ["O", 0.3342, 0.163, 0.9594], ["Mg", 0.285, 0.7281, 0.7319], ["O", 0.5227, 0.159, 0.9098], ["Mg", 0.417, 0.2374, 0.8098], ["O", 0.0172, 0.2246, 0.805], ["O", 0.1106, 0.1161, 0.9271], ["O", 0.4359, 0.442, 0.9614], ["Mg", 0.1552, 0.3012, 0.7233], ["O", 0.8613, 0.9454, 0.9078], ["O", 0.0931, 0.6129, 0.7161], ["Mg", 0.9124, 0.3368, 0.8695], ["Mg", 0.0173, 0.7203, 0.7372], ["Mg", 0.1537, 0.4694, 0.6714], ["O", 0.6649, 0.8041, 0.8049], ["Mg", 0.5023, 0.7565, 0.7779], ["O", 0.351, 0.6643, 0.6473], ["Ta", 0.288, 0.2922, 0.9401], ["O", 0.0164, 0.5202, 0.9586], ["O", 0.3154, 0.8311, 0.916], ["O", 0.0136, 0.7729, 0.9068], ["O", 0.2066, 0.1879, 0.6953], ["O", 0.6084, 0.3801, 0.7976], ["Mg", 0.3318, 0.0063, 0.9367], ["Ta", 0.8288, 0.1491, 0.6892], ["Ta", 0.0614, 0.1332, 0.8336], ["O", 0.8008, 0.2109, 0.7351], ["O", 0.1269, 0.7698, 0.8524], ["Ta", 0.8113, 0.9741, 0.9441], ["O", 0.4508, 0.4061, 0.7392], ["Ta", 0.1546, 0.9916, 0.675], ["O", 0.8386, 0.1703, 0.6493], ["O", 0.9816, 0.9709, 0.8065], ["O", 0.9865, 0.1969, 0.8636], ["Ta", 0.5066, 0.5931, 0.7266], ["O", 0.2552, 0.225, 0.8366], ["O", 0.6527, 0.9851, 0.9188], ["O", 0.1718, 0.8517, 0.9599], ["O", 0.8869, 0.4951, 0.8375], ["O", 0.8459, 0.1494, 0.9613], ["O", 0.6486, 0.8373, 0.6485], ["O", 0.7987, 0.6686, 0.806], ["O", 0.7003, 0.8621, 0.8595], ["Ta", 0.4619, 0.8083, 0.9321], ["O", 0.4649, 0.7016, 0.9035], ["Ta", 0.7975, 0.4847, 0.7969], ["O", 0.6884, 0.3029, 0.9607], ["Mg", 0.1121, 0.7048, 0.6778], ["O", 0.8442, 0.9981, 0.6973], ["O", 0.8063, 0.6672, 0.8662], ["Ta", 0.8206, 0.8535, 0.7773], ["O", 0.0254, 0.9798, 0.863], ["O", 0.5058, 0.0058, 0.959], ["O", 0.5664, 0.064, 0.8027], ["O", 0.3273, 0.8018, 0.6924], ["O", 0.5191, 0.5947, 0.8454], ["Mg", 0.5975, 0.0798, 0.734], ["Mg", 0.5015, 0.1387, 0.6697], ["O", 0.6416, 0.83, 0.9609], ["Ta", 0.3427, 0.3417, 0.6682], ["O", 0.88, 0.5437, 0.7609], ["Mg", 0.4893, 0.7491, 0.8622], ["O", 0.024, 0.0008, 0.6497], ["O", 0.8352, 0.2586, 0.9115], ["O", 0.0486, 0.8393, 0.6986], ["O", 0.6536, 0.7209, 0.7528], ["O", 0.6574, 0.6045, 0.6988], ["O", 0.3652, 0.7823, 0.8029], ["O", 0.376, 0.6207, 0.7475], ["O", 0.6255, 0.0744, 0.6923], ["O", 0.052, 0.543, 0.6505], ["Mg", 0.7963, 0.0416, 0.8784], ["O", 0.5433, 0.7543, 0.6998], ["Ta", 0.6918, 0.4768, 0.6749], ["Ta", 0.0543, 0.9598, 0.9011], ["O", 0.6454, 0.3177, 0.648], ["O", 0.4947, 0.3206, 0.6912], ["O", 0.5028, 0.4745, 0.647]]}, "definitions": "The barrier for holes is the channel's valence edge less the insulator's, and that for electrons is the insulator's conduction edge less the channel's. By our own rule, the glass's valence edge passes over one filled level for every 20 anions, which in oxides usually puts it 0.2 to 0.7 eV under the highest, and with nitrogen can put it further. Its conduction edge passes over up to as many empty levels that are spread over fewer than ten atoms.", "run_times": ["r²SCAN and HSE06 on the channel's crystal (4 atoms): 11 s on 16 vCPUs (Intel Xeon).", "melt, quench and vibrations of the glass with PET-MAD, 6 runs (110 atoms): 1,496 to 3,610 s each on 4 vCPUs (AMD EPYC).", "r²SCAN relaxation of the glass in the DFT code, 6 runs (110 atoms): 138 to 618 s each on 16 vCPUs (AMD EPYC, Intel Xeon).", "levels of the glass in the DFT code, once with HSE06 and twice with dielectric-dependent PBE0, 6 runs (110 atoms): 251 to 332 s each on 16 vCPUs (AMD EPYC).", "melt and quench of the insulator on the channel with PET-MAD, 10 runs (287 atoms): 865 to 2,261 s each on 16 vCPUs (AMD EPYC, Intel Xeon).", "r²SCAN relaxation of the stack in the DFT code, 10 runs (377 atoms): 308 to 998 s each on 16 vCPUs (AMD EPYC, Intel Xeon)."]}